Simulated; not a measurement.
{"formula": "Na5Cr3F14", "space_group": "P2_1/c", "property": "refractive index and optical absorption", "method": {"name": "r²SCAN+U by independent particles, moved to HSE06's gap, without excitons, local fields, phonons or spin–orbit coupling", "program": "dft", "known_error": "We have no test on magnets, and in our tests on 54 other crystals with direct gaps over 1.2 eV, it missed the refractive index measured below the gap by 3% on average."}, "notes": ["In a magnet one shift for all transitions is crude, and those within an ion's own shell, which colour many such crystals, are missing.", "The onsets share the error of HSE06's gap. In our tests on 44 magnetic insulators of 3d metals, HSE06 missed the measured gap, mostly an edge of absorption, by 0.7 eV on average, and was usually too wide.", "Coordinates of k are in the reciprocal axes of the conventional cell.", "The remaining notes are on the crystal's structure and ground state.", "In our tests on five chlorides and bromides, the gap in r²SCAN with a U was up to 1.5 eV too narrow. We have tested no fluoride, whose gap may be several eV too narrow.", "r²SCAN+U can choose the wrong magnetic order, or give one to a crystal that really has none."], "caution": "Some of these results are doubtful; see the notes after them.", "structure": {"cell": {"a": 7.242, "b": 7.169, "c": 12.626, "beta": 124.38}, "sites": [["Na", "2a", 0, 0, 0], ["Na", "4e", 0.0101, 0.2314, 0.7361], ["Na", "4e", 0.4903, 0.6907, 0.2498], ["Cr", "2b", 0.5, 0, 0], ["Cr", "2c", 0, 0, 0.5], ["Cr", "2d", 0.5, 0, 0.5], ["F", "4e", 0.1052, 0.6601, 0.1431], ["F", "4e", 0.1491, 0.2097, 0.6086], ["F", "4e", 0.1819, 0.5038, 0.3842], ["F", "4e", 0.255, 0.5847, 0.0035], ["F", "4e", 0.3028, 0.0522, 0.3234], ["F", "4e", 0.4554, 0.5674, 0.63], ["F", "4e", 0.4811, 0.2478, 0.5495]], "relaxed_in": "r²SCAN+U (U = 1 eV on Cr)", "starting_structure": "a measured one from the Crystallography Open Database"}, "values": {"refractive_index_at_long_wavelengths": 1.45, "electronic_permittivity": 2.11, "refractive_index_at_589_nm": 1.46, "refractive_index_at_589_nm_by_polarisation": {"along a": 1.46, "along b": 1.46, "perpendicular to the ab plane": 1.47}, "birefringence_at_long_wavelengths": 0.014, "birefringence_at_589_nm": 0.015, "abbe_number": 68, "onset_of_direct_absorption_at_1_per_μm_eV": 6.57, "onset_above_band_gap_eV": 1.46, "onset_of_direct_absorption_at_10_per_μm_eV": 7.9, "direct_absorption_at_589_nm_per_μm": 0, "efficiency_of_an_ideal_solar_cell_0.5_μm_thick_by_direct_absorption_percent": 0.0}, "ground_state": {"method": "r²SCAN+U", "program": "dft", "energy_above_hull_meV_per_atom": 6, "magnetic_order": "antiferromagnetic", "kind_of_order_is_decided_in_this_method": false}, "notes_on_the_results": {"notes": ["Every transition is moved up by 1.79 eV, which makes the least direct gap 5.11 eV, as in HSE06. That is also its band gap.", "The transition across r²SCAN+U's least direct gap, at the zone-boundary point k = (0, 0, 0.5), is forbidden or nearly so: its Kane energy 2|p|²/m is under 0.01 eV. No transition at that point up to 3.0 eV higher has a mean Kane energy of 1 eV.", "Direct absorption that is under 1 per μm, but can still matter in a thick piece, begins at the least direct gap of 5.11 eV.", "Some polarisation reaches 1 per μm at 6.02 eV, but from 6.17 to 6.55 eV none does, and only at 6.60 eV do they all. The first polarisation lies along a and the last nearly perpendicular to the ab plane, 86° apart. In between, the strongest absorption falls back to 0.22 per μm, at 6.38 eV.", "Up to 12 eV, the mean ε₂, smoothed by 0.1 eV, has peaks of 0.16 at 6.7 eV, 2.4 at 9.7 eV and 2.3 at 10.8 eV.", "A weaker band lies below the main absorption, and the onset at 1 per μm may be either's.", "The remaining notes are on the crystal's structure and ground state.", "The magnetic order is undecided, since the lowest states are too close to rank with confidence.", "The gap depends on the order: in r²SCAN+U and on the same k-points, another state, with a net moment of 3.0 μB per formula unit, has a gap that is 0.06 eV narrower."]}, "run_times": {"this_property": ["HSE06 single point with band energies (44 atoms, 12 k-points, bands at 6 k-points, spin-polarised): 52 s on 32 vCPUs (AMD EPYC).", "r²SCAN+U single point with independent-particle optics (44 atoms, 72 k-points, 36-point k-mesh for the optics, 336 bands, k·p interpolation between the k-points, spin-polarised): 2.3 min on 16 vCPUs (AMD EPYC).", "r²SCAN+U single point with independent-particle optics (44 atoms, 72 k-points, 1 k-point for the optics, 96 empty bands, spin-polarised): 2.3 min on 16 vCPUs (AMD EPYC).", "Together these used 1.7 vCPU-hours."]}}